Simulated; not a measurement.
{"formula": "Mg2Sc3CrS8", "space_group": "R-3m", "property": "lattice thermal conductivity", "of": {"temperature_K": 300}, "method": {"name": "the phonons' Boltzmann equation with three-phonon, four-phonon and isotope scattering but none by spins, and wave-like tunnelling between branches, on forces from r²SCAN", "program": "The DFT code, phono3py 4.13 and FourPhonon 1.3, with our own scripts for the force constants", "known_error": "In our test of r²SCAN near 300 K on 44 crystals that are bonded in three dimensions, it lay typically 13% above single crystals' measured values and 50% above polycrystals', and one in ten was off by a factor of 2. None of those was a metal or a magnet, or held hydrogen."}, "notes": ["The conductivity is a mean over directions, for the perfect lattice as it is at 0 K, whether or not that survives to this temperature.", "The force constants were fitted to the forces in 46 randomly displaced supercells, with Born charges found by perturbation theory with PBEsol+U, on the crystal as relaxed in that, with a U of 2.8 eV on Cr.", "The forces are those of the antiferromagnetic state that was calculated, at 0 K. Heat that the spins carry is left out, and so is their scattering of phonons. That scattering would lower the lattice's part, above all where the spins are disordered. In our test at 300 K, MnF₂, MnO and MnTe, and NiO and Fe₂O₃ with a U, came out at 0.7 to 1.4 times their measured conductivities, but Cr₂O₃ at 3.4 times.", "The strongest bonds set the cubic forces' share, which says little of a loosely held atom.", "The carriers' medians are weighted by the heat that each mode carries, and that of the free path needn't be the product of the other two. These medians follow whichever modes still carry the heat, so more scattering can raise them.", "Branches are counted from the lowest at each wavevector.", "The phonons' mesh has 729 wavevectors, and a listed mode's share of the heat is that of all its equivalent wavevectors together. The modes nearest Γ also stand for the longer waves that the mesh misses, so their shares, and those of the lowest frequencies, depend on the mesh.", "Tunnelling between branches is in the conductivity, and is left out of the shares of the heat and of the medians.", "The crystal is taken as perfectly ordered, and any mixing of its elements on one kind of site, as in a solid solution, would usually lower the conductivity, and greatly if their masses differ widely.", "An element's sites are numbered in the order in which the structure lists them.", "The heat capacity and the diffusivity too are the vibrations' alone.", "Wavevectors q are in the reciprocal axes of the conventional cell.", "The remaining notes are on the crystal's structure and ground state.", "r²SCAN can choose the wrong magnetic order, or give one to a crystal that really has none."], "caution": "The crystal's structure or ground state is in some doubt; see the notes after the results.", "values": {"conductivity_W_per_m_K": 12, "conductivity_by_axis_W_per_m_K": {"a": 12, "b": 12, "c": 12}, "isotopically_pure_conductivity_W_per_m_K": 12, "conductivity_in_100_nm_grains_W_per_m_K": 5.4, "frequency_below_which_heat_is_carried_in_100_nm_grains_cm-1": {"50%": 76, "90%": 222}, "percent_of_heat_by_the_lowest_three_branches_in_100_nm_grains": 66, "lattice_thermal_diffusivity_mm2_per_s": 6.6, "isochoric_heat_capacity_MJ_per_m3_K": 1.76, "heat_carriers": {"median_free_path_nm": 130, "median_speed_km_per_s": 3.3, "median_lifetime_ps": 32, "percent_of_heat_capacity_that_carries_half_the_heat": 0.7}, "frequency_below_which_heat_is_carried_cm-1": {"50%": 54, "90%": 143}, "percent_of_heat_by_frequency_cm-1": {"0 to 25": 11, "25 to 50": 33, "50 to 75": 28, "75 to 100": 12, "100 to 125": 4, "125 to 150": 4, "150 to 175": 2, "175 to 200": 1, "200 to 225": 1, "over 225": 5}, "percent_of_heat_by_branch": {"1": 23, "2": 37, "3": 23, "4": 1, "5": 1, "6": 3, "7 to 42": 12}, "modes_that_carry_the_most_heat": [{"branch": 3, "at": "q = (1/9, 0, 0)", "equivalent_wavevectors": 6, "frequency_cm-1": 38, "speed_km_per_s": 6.7, "lifetime_ps": 87, "percent_of_heat": 6.8}, {"branch": 2, "at": "q = (1/9, 0, 0)", "equivalent_wavevectors": 6, "frequency_cm-1": 19, "speed_km_per_s": 3.5, "lifetime_ps": 220, "percent_of_heat": 4.7}, {"branch": 2, "at": "q = (1/9, 0, 1/3)", "equivalent_wavevectors": 6, "frequency_cm-1": 31, "speed_km_per_s": 3.8, "lifetime_ps": 140, "percent_of_heat": 3.2}, {"branch": 1, "at": "q = (0, 1/9, 1/3)", "equivalent_wavevectors": 6, "frequency_cm-1": 30, "speed_km_per_s": 3.8, "lifetime_ps": 130, "percent_of_heat": 3.0}, {"branch": 2, "at": "q = (0, 1/9, 1/3)", "equivalent_wavevectors": 6, "frequency_cm-1": 30, "speed_km_per_s": 3.5, "lifetime_ps": 140, "percent_of_heat": 2.9}, {"branch": 1, "at": "q = (1/9, 0, 0)", "equivalent_wavevectors": 6, "frequency_cm-1": 17, "speed_km_per_s": 3.0, "lifetime_ps": 180, "percent_of_heat": 2.9}, {"branch": 3, "at": "q = (1/9, 0, 1/3)", "equivalent_wavevectors": 6, "frequency_cm-1": 55, "speed_km_per_s": 6.3, "lifetime_ps": 39, "percent_of_heat": 2.5}, {"branch": 3, "at": "q = (0, 0, 1/3)", "equivalent_wavevectors": 2, "frequency_cm-1": 41, "speed_km_per_s": 6.7, "lifetime_ps": 74, "percent_of_heat": 2.4}], "heat_capacity_weighted_anharmonic_linewidth_percent_of_frequency": 0.99, "cubic_forces_at_classical_thermal_displacements_percent_of_harmonic": 18, "four_phonon_percent_of_heat_carrying_phonons_scattering": 6, "tunnelling_percent_of_conductivity": 3}, "structure": {"cell": {"a": 7.471, "c": 18.196}, "sites": [["Mg", "6c", 0, 0, 0.3743], ["Sc", "9d", 0.5, 0, 0.5], ["Cr", "3a", 0, 0, 0], ["S", "6c", 0, 0, 0.242], ["S", "18h", 0.1523, 0.8477, 0.0817]], "relaxed_in": "r²SCAN", "starting_structure": "a calculated one from the Materials Project"}, "ground_state": {"method": "r²SCAN", "program": "dft", "energy_above_hull_meV_per_atom": 21, "magnetic_order": "antiferromagnetic"}, "notes_on_the_results": {"notes": ["The conductivity would be 7% higher without four-phonon scattering, and unchanged in the relaxation-time approximation.", "Our own correction for the longest sound waves, which phono3py's mesh samples poorly, gives 14% of the conductivity.", "The grains' walls are taken to scatter every phonon. The conductivity in grains includes 0.31 W/(m K) of tunnelling, which was calculated again with the walls' scattering added to the modes' widths.", "By the fitted force constants, the lowest optical mode at Γ is 100 cm⁻¹, moving the atoms mostly perpendicular to c, with 63% of its kinetic energy on Sc and 37% on S (37% on S2); and the lowest mode of the waves that double the cell, at q = (0, 0, 3/2), is 61 cm⁻¹, moving the atoms mostly perpendicular to c, with 52% of its kinetic energy on S (29% on S2 and 23% on S1) and 44% on Sc. A mode can be low because its atoms are heavy, so these shares needn't show which atom is held most loosely.", "A separate calculation of its harmonic spectrum, by frozen waves, found no imaginary mode at its own wavevectors.", "The remaining notes are on the crystal's structure and ground state.", "Without a U, the gap in r²SCAN of a compound with moments on an open d shell can be several times too narrow."]}, "run_times": {"this_property": ["Drawing of randomly displaced supercells: 2 s on 4 vCPUs (Intel Xeon).", "r²SCAN single point, 37 runs (spin-polarised): from 38 s (140 atoms, 3 k-points) to 2.3 min (112 atoms, 6 k-points) on 16 vCPUs, summing to 41 min.", "r²SCAN single point, 9 runs (84 atoms, spin-polarised): from 71 s (6 k-points) to 4.0 min (2×2×2 k-mesh) on 4 vCPUs, summing to 20 min.", "r²SCAN single point, 4 runs (spin-polarised): from 5 s (112 atoms, 6 k-points) to 6 s (140 atoms, 2×2×2 k-mesh) on one H100 GPU, summing to 22 s.", "PBEsol+U single point, 2 runs (28 atoms, spin-polarised): 8 s (25 k-points) and 54 s (64 k-points) on 4 vCPUs.", "PBEsol+U relaxation (28 atoms, 25 k-points, spin-polarised, 5 steps): 43 s on 4 vCPUs (Intel Xeon Platinum 8488C).", "PBEsol+U single point with band energies, 2 runs (28 atoms, 64 k-points, spin-polarised): 29 s (bands at 9 k-points) and 36 s (bands at 26 k-points) on 4 vCPUs.", "PBEsol+U DFPT permittivity and Born charges with their ground state (28 atoms, 32 k-points, further k-points of its own for the field's response, spin-polarised): 2.5 min on 16 vCPUs (Intel Xeon).", "phono3py and FourPhonon, phonon Boltzmann transport with three-phonon scattering and randomly sampled four-phonon processes, after a fit of force constants to given forces (14 atoms, 729 three-phonon q-points): 6.0 min on 16 vCPUs (AMD EPYC).", "Together these used 15 vCPU-hours and 22 s of an H100."]}}